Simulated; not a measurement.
{"material": "P-3m1 Ti₂O(01-11) on Cmcm ScGe(010)", "family": "joints between two conductors", "design": {"substrate": "ScGe", "film": "Ti2O", "fit": 1}, "method": "One abrupt interface between two stoichiometric slabs in vacuum, at 0 K, with the film strained to the substrate. Indices are on the axes of each space group's standard setting. Each crystal was relaxed beforehand in r²SCAN+rVV10 in VASP. The learned potential PET-MAD ranked its faces and endings, and with D3 chose the arrangement, and but for magnetic metals and some other magnets set the film's thinning and inner displacements and each slab's far face, which DFT holds as they are. r²SCAN+rVV10 in our DFT code (PAW, 480 eV, dipole correction) relaxed up to 6 Å on each side of the interface, and the same atoms of each slab alone, for up to three pairs of endings. The values are those of the pair with the highest work of separation less the cost of its two cuts, which is the potential's less what the bare slabs gain in DFT.", "check_against_measurements": {"summary": "The works were compared with published values for 30 pairs. The 6 pairs of solid elements, whose values rest on estimated surface energies, were 0.27 J/m² off (root mean square), but the 24 of a metal on a carbide, nitride or boride, mostly measured as liquid drops and then raised by 28% (the median by which the solid metals' calculated surface energies exceed their liquids' measured surface tensions), were 1.3 J/m² too high on average, and their differences hardly beat predicting none (1.15 against 1.26 J/m²). The work functions of 41 faces, nearly all of elements, were 0.31 eV off, and 0.11 eV too low on average. Works between other compounds, and the distance, are unchecked. About a fifth of the library was added after this comparison: most of its magnets, ordered alloys and semimetals, every crystal of over 24 atoms, and those with Pr, Nd or a noble gas.", "properties": {"work of separation": {"bar": "missed, with an error in a change of 1.18 J/m², against a bar of 0.45 and 1.44 for predicting no change", "least_change_taken_as_resolved": "1.45 J/m²"}, "contact potential": {"bar": "missed, with an error in a change of 0.41 eV, against a bar of 0.30 and 0.82 for predicting no change", "least_change_taken_as_resolved": "0.45 eV"}}}, "warnings": ["Nothing tests how far the two crystals would react in time, or whether this interface could be grown. Other faces, endings or oxygen contents can give very different values."], "substrate": {"formula": "ScGe", "space_group": "Cmcm", "lattice_lengths_A": [4.009, 10.064, 3.758], "face": "(010)", "cells_in_the_ending": 1, "outer_planes_before_relaxing": "Sc, Ge at 0.5 Å, Ge at 2.3 Å, Sc at 2.7 Å", "on_the_relaxed_bare_face": "each element's outermost atom lies at a depth of 0.0 Å for Sc and 0.2 Å for Ge", "bare_work_function_eV": 2.89}, "film": {"formula": "Ti2O", "space_group": "P-3m1", "lattice_lengths_A": [2.948, 2.948, 4.814], "face": "(01-11)", "cells_in_the_ending": 1, "outer_planes_before_relaxing": "Ti₂O, Ti₂O at 2.4 Å", "on_the_relaxed_bare_face": "each element's outermost atom lies at a depth of 0.0 Å for O and 0.1 Å for Ti", "note": "The lattice lengths are the unstrained crystal's, and the bare levels the strained film's.", "bare_work_function_eV": 3.62}, "fit": "3 cells of Ti₂O(01-11) on 3 of ScGe(010), with [1-213] along [101], in 45.2 Å² and 90 atoms; the film is strained by −2.6% and −3.7% in the plane and +1.6% along its normal", "values": {"work_of_separation_J_per_m2": 2.25, "shortest_distance_across_A": 2.37, "contact_potential_eV": 0.73}, "standard_errors": {}, "definitions": {"work_of_separation_J_per_m2": "The energy to part the interface into two relaxed slabs, with the film still strained.", "shortest_distance_across_A": "The shortest distance between an atom of the substrate and one of the film.", "contact_potential_eV": "The film's work function less the substrate's, on the bare faces that join."}, "search": ["the learned potential PET-MAD, with D3's dispersion, relaxed 32 placings, and has a work of separation of 2.52 J/m² for this one", "ScGe ends, before relaxing and in one cell of its face, in Sc, Ge at 0.5 Å, Ge at 2.3 Å, Sc at 2.7 Å", "Ti₂O ends, before relaxing and in one cell of its face, in Ti₂O, Ti₂O at 2.4 Å"], "other_endings": [], "bonding": "shortest distance across 2.37 Å (O–Sc, the film's atom first); contacts within 1.17 times their covalent radii and 0.7 Å of both atoms' shortest: O–Sc 4.4 per nm² at 2.37–2.48 Å, Ti–Ge 19.9 per nm² at 2.60–3.22 Å, Ti–Sc 13.3 per nm² at 2.77–3.03 Å", "structure": {"cell_A": [[3.758, 4.009, 0.0], [-7.516, 4.009, 0.0], [0.0, 0.0, 40.32]], "symbols": "Sc Ge Ge Sc Sc Ge Ge Sc Sc Ge Ge Sc Sc Ge Ge Sc Sc Ge Ge Sc Sc Ge Ge Sc Sc Ge Ge Sc Sc Ge Ge Sc Sc Ge Ge Sc Ti O Ti Ti O Ti Ti O Ti Ti O Ti Ti O Ti Ti O Ti Ti O Ti Ti O Ti Ti O Ti Ti O Ti Ti O Ti Ti O Ti Ti O Ti Ti O Ti Ti O Ti Ti O Ti Ti O Ti Ti O Ti", "substrate_atoms": 36, "positions_from_the_learned_potential_A": [[-0.95, 4.01, 6.89], [-2.83, 6.02, 7.12], [-0.95, 6.01, 9.02], [-6.58, 4.01, 9.49], [-0.94, 6.01, 11.77], [-2.82, 4.01, 12.24], [-4.7, 4.01, 14.04], [-2.82, 6.01, 14.51], [-0.89, 4.02, 16.75], [-2.79, 6.03, 17.24], [-0.56, 6.28, 19.7], [-6.57, 3.96, 19.37], [-4.71, 4.01, 6.89], [0.93, 2.01, 7.12], [-4.71, 6.01, 9.02], [0.93, 4.01, 9.49], [-4.7, 6.01, 11.77], [-6.58, 4.01, 12.24], [2.82, 4.01, 14.04], [0.94, 2.0, 14.51], [-4.64, 4.0, 16.87], [0.98, 1.99, 17.25], [-4.67, 5.98, 19.38], [0.9, 3.89, 19.5], [2.81, 4.01, 6.89], [-2.83, 2.01, 7.12], [-0.95, 2.0, 9.02], [-2.83, 4.01, 9.49], [-0.94, 2.0, 11.77], [0.94, 4.01, 12.24], [-0.94, 4.01, 14.04], [-2.82, 2.0, 14.51], [2.82, 4.01, 16.8], [-2.8, 2.02, 17.28], [-0.97, 1.94, 19.02], [-2.47, 4.33, 19.43], [2.52, 4.31, 33.33], [0.6, 3.72, 33.43], [-1.36, 3.08, 33.08], [0.69, 3.91, 31.15], [-1.26, 3.26, 30.99], [-0.7, 1.29, 30.84], [-1.1, 3.56, 28.86], [-0.56, 1.57, 28.72], [1.24, 4.92, 28.58], [-0.4, 1.88, 26.58], [1.4, 5.23, 26.43], [1.95, 3.25, 26.32], [-2.2, 1.52, 24.27], [2.1, 3.54, 24.16], [0.14, 2.89, 24.01], [2.31, 3.78, 22.05], [-4.72, 5.82, 22.15], [-1.67, 2.46, 21.6], [0.01, 5.64, 33.33], [-1.91, 5.06, 33.43], [-3.86, 4.42, 33.08], [-1.81, 5.24, 31.15], [-3.77, 4.6, 30.99], [-3.21, 2.63, 30.84], [-3.61, 4.9, 28.86], [-3.06, 2.91, 28.72], [-1.26, 6.25, 28.58], [-2.91, 3.21, 26.58], [-1.1, 6.56, 26.44], [-0.56, 4.57, 26.28], [-4.72, 2.83, 24.29], [-0.4, 4.87, 24.14], [-2.36, 4.2, 23.99], [-0.31, 5.08, 22.03], [0.3, 3.17, 21.83], [-4.23, 3.91, 21.78], [-2.49, 6.98, 33.33], [-4.42, 6.39, 33.43], [1.15, 1.75, 33.08], [-4.32, 6.58, 31.15], [1.24, 1.92, 30.99], [-5.72, 3.96, 30.84], [1.41, 2.23, 28.86], [-5.57, 4.24, 28.72], [-3.77, 7.59, 28.58], [-5.41, 4.55, 26.58], [-3.61, 7.9, 26.46], [-3.05, 5.91, 26.31], [-7.21, 4.16, 24.32], [-2.91, 6.19, 24.14], [-4.86, 5.54, 24.13], [-2.78, 6.44, 21.94], [-2.28, 4.42, 21.8], [0.89, 1.26, 21.85]], "relaxed_positions_A": [[-0.95, 4.01, 6.89], [-2.83, 6.02, 7.12], [-0.95, 6.01, 9.02], [-6.58, 4.01, 9.49], [-0.94, 6.01, 11.77], [-2.82, 4.01, 12.24], [-4.7, 4.01, 14.04], [-2.82, 6.01, 14.51], [-0.9, 3.99, 16.73], [-2.77, 6.02, 17.24], [-0.51, 6.3, 19.75], [-6.62, 3.94, 19.4], [-4.71, 4.01, 6.89], [0.93, 2.01, 7.12], [-4.71, 6.01, 9.02], [0.93, 4.01, 9.49], [-4.7, 6.01, 11.77], [-6.58, 4.01, 12.24], [2.82, 4.01, 14.04], [0.94, 2.0, 14.51], [-4.65, 4.0, 16.87], [0.99, 1.97, 17.27], [-4.72, 5.96, 19.47], [0.88, 3.91, 19.53], [2.81, 4.01, 6.89], [-2.83, 2.01, 7.12], [-0.95, 2.0, 9.02], [-2.83, 4.01, 9.49], [-0.94, 2.0, 11.77], [0.94, 4.01, 12.24], [-0.94, 4.01, 14.04], [-2.82, 2.0, 14.51], [2.82, 3.99, 16.8], [-2.82, 1.99, 17.29], [-0.98, 1.98, 19.0], [-2.43, 4.37, 19.42], [2.53, 4.33, 33.34], [0.61, 3.74, 33.45], [-1.35, 3.1, 33.1], [0.7, 3.93, 31.17], [-1.25, 3.28, 31.01], [-0.69, 1.31, 30.86], [-1.09, 3.58, 28.88], [-0.55, 1.59, 28.74], [1.25, 4.94, 28.6], [-0.39, 1.9, 26.6], [1.41, 5.25, 26.44], [1.94, 3.26, 26.33], [-2.18, 1.55, 24.28], [2.11, 3.56, 24.19], [0.14, 2.91, 24.01], [2.3, 3.78, 22.08], [-4.71, 5.84, 22.17], [-1.68, 2.46, 21.6], [0.02, 5.66, 33.34], [-1.9, 5.08, 33.45], [-3.85, 4.44, 33.1], [-1.8, 5.26, 31.17], [-3.76, 4.62, 31.01], [-3.2, 2.65, 30.86], [-3.59, 4.92, 28.88], [-3.05, 2.93, 28.74], [-1.25, 6.27, 28.6], [-2.9, 3.23, 26.6], [-1.1, 6.58, 26.45], [-0.56, 4.59, 26.3], [-4.71, 2.86, 24.29], [-0.4, 4.88, 24.16], [-2.36, 4.22, 24.0], [-0.29, 5.08, 22.06], [0.3, 3.17, 21.83], [-4.23, 3.94, 21.76], [-2.48, 7.0, 33.34], [-4.4, 6.41, 33.45], [1.16, 1.77, 33.1], [-4.31, 6.6, 31.17], [1.25, 1.94, 31.01], [-5.71, 3.98, 30.86], [1.42, 2.25, 28.88], [-5.56, 4.26, 28.74], [-3.76, 7.61, 28.6], [-5.4, 4.57, 26.6], [-3.61, 7.91, 26.46], [-3.06, 5.92, 26.33], [-7.18, 4.19, 24.32], [-2.9, 6.21, 24.17], [-4.87, 5.55, 24.13], [-2.77, 6.46, 21.95], [-2.26, 4.45, 21.78], [0.88, 1.25, 21.84]], "largest_force_eV_per_A": 0.016}, "run_times": ["structure search with the learned potential PET-MAD and D3 (90 atoms): 94 s on 16 vCPUs (Intel Xeon).", "r²SCAN+rVV10 relaxation of a slab in our DFT code, 3 runs (36 to 90 atoms): 40 to 177 s each on 16 vCPUs (AMD EPYC, Intel Xeon).", "r²SCAN+rVV10 single point of a slab in our DFT code, 3 runs (36 to 90 atoms): 26 to 133 s each on 16 vCPUs (AMD EPYC)."]}